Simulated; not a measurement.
{"title": "On fluorinated β-Ga₂O₃(010), with 11.6 F per nm², SiHCl(CH₃)₂ hands one Cl to one Ga atom, and leaves with one of the surface's halogen atoms", "sort": "barrier of a ligand exchange", "process": "A model of a step in thermal atomic layer etching. Materials and reagents are varied systematically, so this pair needn't be a known or workable etch.", "equation": "F* + SiHCl(CH₃)₂ → Cl* + SiHF(CH₃)₂", "notation": "A star marks what is bound to the surface. Each gas is the one written molecule, though some would condense or form dimers, as those of Al and Ga do strongly.", "surface": "fluorinated β-Ga₂O₃(010), with 11.6 F per nm². The reacting atom is one of the top Ga atoms, chosen for its bonds to F. It starts with 3 F and 2 O as neighbours, of which no F is terminal. Only paths that hand the ligand to that atom were searched.", "series": [{"series": "On fluorides and fluorinated surfaces, SiHCl(CH₃)₂ hands one Cl to a metal atom, and leaves with one of the surface's halogen atoms", "what_changes": "the surface", "here": "fluorinated β-Ga₂O₃(010), with 11.6 F per nm²"}, {"series": "On fluorinated β-Ga₂O₃(010), with 11.6 F per nm², a reagent hands one Cl to one Ga atom, and leaves with one of the surface's halogen atoms", "what_changes": "the reagent", "here": "SiHCl(CH₃)₂"}, {"series": "On fluorinated β-Ga₂O₃(010), with 11.6 F per nm², a compound of Si hands one Cl to one Ga atom, and leaves with one of the surface's halogen atoms", "what_changes": "the ligands that stay", "here": "SiHCl(CH₃)₂"}], "method": {"slab": "The slab was cut from the bulk crystal, with 6 planes, of which the lowest 2 are held. Some of the top layer's O were each exchanged for two F, at places that were sought with the learned potential PET-MAD and ranked in r²SCAN+rVV10. Its back has the same ending, which is held too. For this record DFT relaxed all but the 48 held atoms of the slab's 136 (Ga₄₈O₅₆F₃₂), in a periodic cell of 11.59 by 12.21 Å at 104° (1.37 nm²) that is 27.5 Å high.", "dft": "Plane-wave PAW DFT, with a cutoff of 570 eV (around which the plane waves fade out), the Γ point alone, Gaussian smearing of 0.02 eV and a dipole correction. Each gas is one molecule in a box, at the same cutoff. Structures were converged on r²SCAN+rVV10's own forces, to 0.03 eV/Å unless a doubt says otherwise, by our optimiser, in which a learned potential only chooses the next point. Each energy is then a single point with a search for lower electronic states, magnetic ones included. The values in HSE06-D3(BJ), rev-vdW-DF2, RPBE and ωB97M-V are such single points on r²SCAN+rVV10's structures, and not those methods' own minima or saddles. RPBE has no dispersion term, so can put a state that dispersion binds, as it does a large adsorbed molecule, far too high.", "search": "Paths were searched with the potential PET-MAD (PET-MAD-S 1.6, learned from r²SCAN without spin), with D3(BJ) added. From 16 choices of reacting atoms it relaxed 223 poses with the bonds half made, tried to climb from 41 of them to saddles, and drove the bonds from 20 other starts, and found 26 paths, repeats included. The choices were of these sorts: Si goes to a terminal F that isn't bonded to that Ga atom; Si goes to a bridging F of the same Ga atom; Si goes to a bridging F that isn't bonded to that Ga atom. 6 of the lowest paths were then tried in DFT. The record gives one that runs downhill from the gas if there is one, and otherwise the lowest, preferring those without side reactions. Each saddle has a negative curvature in DFT, and was followed down on both sides. A lower path, or another reaction altogether, may exist. Any barrier between the gas and the path's start wasn't searched for in DFT. Where a path's products lie above its saddle, it was ranked mostly by their energy in the potential. The potential also searched for deeper bound states, from about 30 starts in which the ligand had already passed.", "zero_point_terms": "They are harmonic, from the vibrations of 19 atoms at and around the reacting bonds, with all the others held.", "warnings": "The optimiser's points go through the program's interface for dynamics, which can warn of a trajectory's energy whenever the search jumps to an unrelated structure. A real change of electronic state at a given structure shows against its single point, and is then listed as a doubt."}, "known_errors": ["This sort missed our check against the temperatures at which chlorosilanes begin to exchange Cl for F on fluoride powders, which tests only an order. Over 14 cases, the path's highest point over the free reagent in r²SCAN+rVV10 put 16 of 22 like pairs (73%) in the measured order, where the mark was 75% and chance gives 50%. No other reagent or sort of surface was tested. Si(CH₃)₄, which doesn't react, lay above SiCl₄ on 5 of the 5 fluorides that have both values, where the mark was 5 of 6. No single step's measured barrier was found.", "A search with twice the effort and another seed led DFT to a highest saddle or a product over 0.1 eV lower in 8 of 28 repeated cases (by up to 1.19 eV), and to another sort of outcome in 3. On bare oxides alone, it found a lower one in 4 of 7. A finer k-mesh changed 14 cases' energies by 0.003 eV on average (0.4% of their mean size), and by at most 0.01.", "Molecules and crystals passed our check of the changes between like cases, against measured or tabulated enthalpies, which include the vibrations that these energies lack. r²SCAN+rVV10's mean errors, with their shares of the enthalpies' mean size, were 0.17 eV (5%) for 19 sublimations of halides, 0.10 eV (9%) for 13 gaseous dimers and adducts, 0.31 eV (33%) for 9 gas reactions that each exchange two to four F for Cl (half of it from InF₃ alone) and 0.33 eV (35%) for 4 reactions that form gaseous acetylacetonates. In the first two groups its values mostly lie above the enthalpies. On r²SCAN+rVV10's structures the four shares were 4, 8, 50 and 52% in HSE06-D3(BJ); 11, 10, 39 and 46% in rev-vdW-DF2; 43, 42, 41 and 53% in RPBE; 4, 5, 35 and 24% in ωB97M-V.", "Energies are electronic ones, extrapolated to no smearing, with no zero-point, thermal or entropy terms and no spin–orbit coupling. They hold for this slab and coverage, and the slab's size wasn't varied for this case."], "doubts": ["Some of these results are doubtful; see the notes after them."], "reacting_bonds": {"site_and_mechanism": "Si goes to a terminal F that isn't bonded to that Ga atom", "bonds_to_form": ["Cl139–Ga125", "Si137–F134"], "bonds_to_break": ["Si137–Cl139"]}, "outcome": "One saddle was found on the path. Off this path, a larger rise is the leaving molecule's desorption (with any later settling of the surface), after the exchange, from the most strongly bound state that a separate search found.", "values": [{"quantity": "barrier", "definition": "The energy of the saddle less that of the path's start.", "eV": {"r²SCAN+rVV10": 0.54, "HSE06-D3(BJ)": 0.64, "rev-vdW-DF2": 0.61, "RPBE": 0.98, "ωB97M-V": 0.53}, "agreement": "The slab's 4 methods with dispersion span 0.11 eV, or 20% of r²SCAN+rVV10's value.", "zero_point_term_to_add_eV": {"r²SCAN+rVV10": 0.01}}, {"quantity": "saddle's energy from the gas", "definition": "The energy of the saddle less that of the reactants apart. It's negative where the saddle lies below the gas's level.", "eV": {"r²SCAN+rVV10": -0.54, "HSE06-D3(BJ)": -0.42, "rev-vdW-DF2": -0.28, "RPBE": 1.08, "ωB97M-V": -0.54}, "agreement": "The slab's 4 methods with dispersion agree on the sign, and span 0.26 eV, or 48% of r²SCAN+rVV10's value. RPBE, without dispersion, has the opposite sign to r²SCAN+rVV10.", "zero_point_term_to_add_eV": {"r²SCAN+rVV10": 0.04}}, {"quantity": "reverse barrier", "definition": "The energy of the saddle less that of the path's end.", "eV": {"r²SCAN+rVV10": 0.09, "HSE06-D3(BJ)": 0.09, "rev-vdW-DF2": 0.08, "RPBE": 0.07, "ωB97M-V": 0.09}, "agreement": "The slab's 4 methods with dispersion span 0.01 eV.", "zero_point_term_to_add_eV": {"r²SCAN+rVV10": -0.02}}, {"quantity": "largest rise", "definition": "Each method's own largest rise from one state to a later one, between the reactants and the products, among the path's states that it calculated. In r²SCAN+rVV10 it's from the path's start to the saddle.", "eV": {"r²SCAN+rVV10": 0.54, "HSE06-D3(BJ)": 0.64, "rev-vdW-DF2": 0.61, "RPBE": 1.08, "ωB97M-V": 0.53}, "agreement": "The slab's 4 methods with dispersion span 0.11 eV, or 20% of r²SCAN+rVV10's value.", "zero_point_term_to_add_eV": {"r²SCAN+rVV10": 0.01}}, {"quantity": "adsorption energy", "definition": "The energy of the path's start less that of the reactants apart. It's negative where the gas binds, before it reacts. Only places near the reacting sites were searched.", "eV": {"r²SCAN+rVV10": -1.08, "HSE06-D3(BJ)": -1.06, "rev-vdW-DF2": -0.89, "RPBE": 0.1, "ωB97M-V": -1.07}, "agreement": "The slab's 4 methods with dispersion agree on the sign, and span 0.19 eV, or 18% of r²SCAN+rVV10's value. RPBE, without dispersion, has the opposite sign to r²SCAN+rVV10.", "zero_point_term_to_add_eV": {"r²SCAN+rVV10": 0.03}}, {"quantity": "reaction energy", "definition": "The energy of the products apart less that of the reactants apart. It's negative where the step releases energy. The surface after was relaxed from this path's end, and may not be in its lowest form.", "eV": {"r²SCAN+rVV10": -0.72, "HSE06-D3(BJ)": -0.74, "rev-vdW-DF2": -0.69, "RPBE": -0.54, "ωB97M-V": -0.75}, "agreement": "The slab's 4 methods with dispersion agree on the sign, and span 0.06 eV, or 8% of r²SCAN+rVV10's value. RPBE, without dispersion, has the same sign as r²SCAN+rVV10.", "zero_point_term_to_add_eV": {"r²SCAN+rVV10": 0.0}}, {"quantity": "reaction energy before anything leaves", "definition": "The energy of the path's end less that of the reactants apart.", "eV": {"r²SCAN+rVV10": -0.63, "HSE06-D3(BJ)": -0.51, "rev-vdW-DF2": -0.37, "RPBE": 1.01, "ωB97M-V": -0.63}, "agreement": "The slab's 4 methods with dispersion agree on the sign, and span 0.26 eV, or 41% of r²SCAN+rVV10's value. RPBE, without dispersion, has the opposite sign to r²SCAN+rVV10.", "zero_point_term_to_add_eV": {"r²SCAN+rVV10": 0.06}}, {"quantity": "desorption energy of what leaves", "definition": "The energy of the products apart less that of the path's end. It includes the surface's relaxation afterwards, and no barrier to it was searched for.", "eV": {"r²SCAN+rVV10": -0.09, "HSE06-D3(BJ)": -0.23, "rev-vdW-DF2": -0.33, "RPBE": -1.54, "ωB97M-V": -0.12}, "agreement": "The slab's 4 methods with dispersion agree on the sign, and span 0.24 eV. RPBE, without dispersion, has the same sign as r²SCAN+rVV10.", "zero_point_term_to_add_eV": {"r²SCAN+rVV10": -0.06}}, {"quantity": "reaction energy once the surface has settled", "definition": "The same equation's energy, with the surface after in the lowest form that a separate search found for the ligand on that atom. It was relaxed by DFT, at a cutoff of 570 eV throughout, and no path to it was calculated. This record's doubts don't cover that form.", "eV": {"r²SCAN+rVV10": -0.78, "rev-vdW-DF2": -0.75, "RPBE": -0.55, "HSE06-D3(BJ)": -0.83, "ωB97M-V": -0.77}, "agreement": "The slab's 4 methods with dispersion agree on the sign, and span 0.08 eV, or 10% of r²SCAN+rVV10's value. RPBE, without dispersion, has the same sign as r²SCAN+rVV10."}, {"quantity": "energy of the deepest bound state that a separate search found", "definition": "From the reactants apart. The potential proposed it, and DFT relaxed it. The way into it wasn't calculated. In it the exchange is done, and the molecule that is to leave is still adsorbed. It has the bonds Ga118–Cl139 2.14, Ga126–F134 1.99, F134–Si137 1.68, Si137–H138 1.48, Si137–C140 1.84 and Si137–C144 1.84 Å.", "eV": {"r²SCAN+rVV10": -1.93, "HSE06-D3(BJ)": -1.83, "rev-vdW-DF2": -1.61, "RPBE": -0.55, "ωB97M-V": -1.94}, "agreement": "The slab's 4 methods with dispersion agree on the sign, and span 0.33 eV, or 17% of r²SCAN+rVV10's value. RPBE, without dispersion, has the same sign as r²SCAN+rVV10."}, {"quantity": "rise from that state", "definition": "The energy of the leaving gas and the surface after the step, less that state's. It is the leaving molecule's desorption (with any later settling of the surface), after the exchange, from the most strongly bound state that a separate search found. It matters only if the molecule reaches that state. The other values count from the path's own states.", "eV": {"r²SCAN+rVV10": 1.21, "HSE06-D3(BJ)": 1.09, "rev-vdW-DF2": 0.92, "RPBE": 0.01, "ωB97M-V": 1.18}, "agreement": "The slab's 4 methods with dispersion span 0.29 eV, or 24% of r²SCAN+rVV10's value."}], "rate_constants": {"about": "log₁₀ of rates in s⁻¹ over one saddle at one site, by harmonic transition-state theory. Each takes its method's energies, and r²SCAN+rVV10's quantum vibrations of the atoms that the zero-point terms cover, with those under 50 cm⁻¹ raised to that. The spread is that of the methods with dispersion. It isn't the whole error, since tunnelling, other paths, anharmonic motion and the other atoms' entropy are left out. None is given where a barrier is too low for the theory, or from a molecule that the method binds by under 3kT. They haven't been checked against measurements, and aren't rates of growth or etching.", "tables": [{"of": "From the gas over the saddle. It's for a free site and an ideal gas at 1 Torr, and holds while adsorbed molecules mostly desorb again. None is given where they would mostly fill the site.", "rates": [{"celsius": 150, "log10_per_second": {"r²SCAN+rVV10": null, "HSE06-D3(BJ)": 3.5, "rev-vdW-DF2": 1.9, "RPBE": -14.4, "ωB97M-V": null}}, {"celsius": 250, "log10_per_second": {"r²SCAN+rVV10": 3.9, "HSE06-D3(BJ)": 2.8, "rev-vdW-DF2": 1.4, "RPBE": -11.7, "ωB97M-V": 3.9}, "spread_in_decades": 2.5}, {"celsius": 350, "log10_per_second": {"r²SCAN+rVV10": 3.2, "HSE06-D3(BJ)": 2.3, "rev-vdW-DF2": 1.1, "RPBE": -9.9, "ωB97M-V": 3.2}, "spread_in_decades": 2.1}]}, {"of": "From the path's start over the saddle. The molecule can desorb instead, so this doesn't rank gases by how readily they react.", "rates": [{"celsius": 150, "log10_per_second": {"r²SCAN+rVV10": 5.1, "HSE06-D3(BJ)": 4.0, "rev-vdW-DF2": 4.3, "RPBE": null, "ωB97M-V": 5.3}, "spread_in_decades": 1.3}, {"celsius": 250, "log10_per_second": {"r²SCAN+rVV10": 6.3, "HSE06-D3(BJ)": 5.4, "rev-vdW-DF2": 5.7, "RPBE": null, "ωB97M-V": 6.5}, "spread_in_decades": 1.1}, {"celsius": 350, "log10_per_second": {"r²SCAN+rVV10": 7.2, "HSE06-D3(BJ)": 6.4, "rev-vdW-DF2": 6.6, "RPBE": null, "ωB97M-V": 7.3}, "spread_in_decades": 0.9}]}]}, "notes": ["Once the gas had left, the ligand moved to another atom, from Ga125 to Ga118."], "states": {"about": "All of these are r²SCAN+rVV10's, unless a key names another method. An atom's number is its place in the cell, and a bonded neighbour is any atom within about 1.3 times the sum of the covalent radii, which at a saddle can be a mere contact. Energies count from the surface before the step, with any arriving gas far away. An imaginary wavenumber is from DFT's curvature along a direction that the optimiser's model gave, so its size is a lower limit. A slab's gap and edges are those of the whole thin slab at its k-points, surface states and underside included, so they aren't the material's own. Where a molecule has no bound empty level, its LUMO is a state of its box. The dipole is the whole cell's, and is positive where its positive end is on top. A bond is called parted once it's over a fifth longer than at first, so its atoms can still be bonded neighbours.", "in_order": [{"state": "the surface before the step", "is": "a minimum", "bonded_neighbours_Å": {"Ga125": "O102 1.85, O116 1.87, F109 1.93, F131 1.94, F129 1.98", "F134": "Ga118 1.74"}, "bader_charges_e": {"Ga125": 2.11, "F134": -0.72}, "gap_eV": {"r²SCAN+rVV10": 3.34, "HSE06-D3(BJ)": 4.58}, "band_edges_from_the_vacuum_eV": {"r²SCAN+rVV10": {"highest_filled": -8.92, "lowest_empty": -5.59}, "HSE06-D3(BJ)": {"highest_filled": -9.83, "lowest_empty": -5.24}}, "dipole_e_Å": 0.0}, {"state": "the arriving gas", "is": "a molecule of SiC₂H₇Cl", "lengths_Å": {"Si137–Cl139": 2.07}, "bonded_neighbours_Å": {"Si137": "H138 1.48, C140 1.86, C144 1.86, Cl139 2.07", "Cl139": "Si137 2.07"}, "bader_charges_e": {"Si137": 2.92, "Cl139": -0.8}, "homo_lumo_gap_eV": {"r²SCAN+rVV10": 7.35, "HSE06-D3(BJ)": 7.63}}, {"state": "the path's start", "is": "a minimum", "energy_eV": -1.08, "lengths_Å": {"Cl139–Ga125": 2.43, "Si137–F134": 3.0, "Si137–Cl139": 2.18}, "bonded_neighbours_Å": {"Ga125": "O116 1.89, O102 1.90, F109 1.94, F131 1.98, F129 2.17, Cl139 2.43", "F134": "Ga118 1.75", "Si137": "H138 1.48, C144 1.84, C140 1.84, Cl139 2.18", "Cl139": "Si137 2.18, Ga125 2.43"}, "bader_charges_e": {"Ga125": 2.07, "F134": -0.74, "Si137": 2.89, "Cl139": -0.68, "sum over the atoms from the gas": 0.18}, "gap_eV": {"r²SCAN+rVV10": 3.37, "HSE06-D3(BJ)": 4.37}, "dipole_e_Å": 0.63}, {"state": "the saddle", "is": "a saddle", "energy_eV": -0.54, "lengths_Å": {"Cl139–Ga125": 2.26, "Si137–F134": 1.87, "Si137–Cl139": 2.62}, "angles_deg": {"Si137–Cl139–Ga125": 101, "Cl139–Si137–F134": 73}, "imaginary_wavenumber_per_cm": 101, "bonded_neighbours_Å": {"Ga125": "O102 1.93, O116 1.93, F109 2.01, F131 2.01, F129 2.17, Cl139 2.26", "F134": "Si137 1.87, Ga118 1.92", "Si137": "H138 1.50, C144 1.84, C140 1.86, F134 1.87, Cl139 2.62", "Cl139": "Ga125 2.26, Si137 2.62"}, "bader_charges_e": {"Ga125": 2.04, "F134": -0.84, "Si137": 2.91, "Cl139": -0.59}, "gap_eV": {"r²SCAN+rVV10": 2.75, "HSE06-D3(BJ)": 3.7}, "dipole_e_Å": 0.47}, {"state": "the path's end", "is": "a minimum", "energy_eV": -0.63, "lengths_Å": {"Cl139–Ga125": 2.19, "Si137–F134": 1.71, "Si137–Cl139": 3.28}, "bonded_neighbours_Å": {"Ga125": "O116 1.95, O102 1.95, F109 2.04, F131 2.06, F129 2.22, Cl139 2.19", "F134": "Si137 1.71, Ga118 2.12", "Si137": "H138 1.49, F134 1.71, C144 1.83, C140 1.84", "Cl139": "Ga125 2.19"}, "bader_charges_e": {"Ga125": 2.0, "F134": -0.87, "Si137": 2.99, "Cl139": -0.57}, "gap_eV": {"r²SCAN+rVV10": 2.52, "HSE06-D3(BJ)": 3.52}, "dipole_e_Å": 0.44, "other_bonds_since_the_reactants": "Ga118–F134 parted"}, {"state": "the surface after the step", "is": "a minimum", "lengths_Å": {"Cl139–Ga125": 3.57}, "bonded_neighbours_Å": {"Ga125": "O102 1.85, O116 1.87, F109 1.93, F131 1.94, F129 1.97", "Cl139": "Ga118 2.14"}, "bader_charges_e": {"Ga125": 2.1, "Cl139": -0.56}, "gap_eV": {"r²SCAN+rVV10": 3.01, "HSE06-D3(BJ)": 4.04}, "band_edges_from_the_vacuum_eV": {"r²SCAN+rVV10": {"highest_filled": -8.52, "lowest_empty": -5.51}, "HSE06-D3(BJ)": {"highest_filled": -9.19, "lowest_empty": -5.16}}, "dipole_e_Å": 0.05, "other_bonds_since_the_reactants": "Ga118–Cl139 formed"}, {"state": "the leaving gas", "is": "a molecule of SiC₂H₇F", "lengths_Å": {"Si137–F134": 1.61}, "bonded_neighbours_Å": {"F134": "Si137 1.61", "Si137": "H138 1.49, F134 1.61, C140 1.85, C144 1.85"}, "bader_charges_e": {"F134": -0.88, "Si137": 3.03}, "homo_lumo_gap_eV": {"r²SCAN+rVV10": 7.66, "HSE06-D3(BJ)": 8.0}}]}, "structures": {"about": "Positions in Å of the reacting groups and the atoms that hold them, with the vacuum along +z. The minima and saddles are r²SCAN+rVV10's. The slab is periodic in its plane, so two bonded atoms may be printed a cell apart.", "the path's start": "O102 4.33 0.04 13.74; F109 5.72 2.11 14.78; O116 2.84 2.15 14.88; Ga118 3.08 4.00 14.87; Ga125 4.25 0.99 15.38; F129 5.98 -0.10 16.10; F131 2.81 -0.02 16.28; F134 3.76 4.33 16.45; Si137 6.19 3.24 17.83; H138 6.47 3.72 16.46; Cl139 4.54 1.83 17.65; C140 7.58 2.23 18.51; H141 7.37 1.90 19.53; H142 7.76 1.36 17.89; H143 8.48 2.85 18.51; C144 5.58 4.57 18.94; H145 5.26 4.18 19.91; H146 6.40 5.27 19.12; H147 4.75 5.12 18.48", "the saddle": "O102 4.32 0.05 13.80; F109 5.75 2.10 14.83; O116 2.83 2.17 14.90; Ga118 3.19 3.94 14.78; Ga125 4.23 0.97 15.49; F129 5.99 -0.12 16.15; F131 2.70 -0.06 16.28; F134 4.54 4.13 16.13; Si137 6.01 3.79 17.23; H138 6.86 4.32 16.11; Cl139 4.32 1.82 17.58; C140 7.18 2.54 17.95; H141 6.84 2.17 18.92; H142 7.34 1.68 17.30; H143 8.13 3.07 18.06; C144 5.51 5.06 18.47; H145 4.73 4.66 19.12; H146 6.37 5.30 19.10; H147 5.14 5.97 17.99", "the path's end": "O102 4.31 0.06 13.83; F109 5.75 2.09 14.84; O116 2.83 2.19 14.94; Ga118 3.19 3.94 14.78; Ga125 4.21 0.96 15.56; F129 6.03 -0.15 16.18; F131 2.58 -0.08 16.27; F134 4.72 4.08 16.25; Si137 6.21 4.12 17.10; H138 7.11 4.40 15.94; Cl139 4.21 1.58 17.65; C140 7.02 2.68 17.91; H141 6.59 2.43 18.88; H142 7.06 1.79 17.30; H143 8.04 3.05 18.05; C144 6.01 5.54 18.23; H145 5.35 5.25 19.06; H146 6.98 5.79 18.66; H147 5.59 6.42 17.75", "the deeper bound state": "O102 4.30 0.00 13.62; F109 5.68 2.17 14.78; O116 2.86 2.11 14.82; Ga118 3.12 3.97 14.91; Ga125 4.24 0.93 15.22; Ga126 7.34 -0.96 15.35; F129 5.66 0.06 16.10; F131 2.84 0.01 16.27; F134 7.15 -1.73 17.17; Si137 6.16 -2.47 18.32; H138 5.60 -1.29 19.02; Cl139 3.86 4.12 16.91; C140 7.28 -3.44 19.40; H141 7.68 -4.31 18.86; H142 8.12 -2.83 19.75; H143 6.73 -3.79 20.27; C144 4.85 -3.40 17.43; H145 5.29 -4.19 16.82; H146 4.16 -3.86 18.14; H147 4.27 -2.71 16.81"}, "notes_on_the_results": {"doubts": ["What leaves is still bonded at the path's end (Ga118–F134), yet its leaving costs little or nothing. The surface's rearrangement afterwards probably hides that cost, so the desorption energy and the largest rise may be far too low."]}, "run_times": ["search for a molecule's low forms with the learned potential OrbMol-v2, 2 runs (11 atoms): 16 s each on 8 vCPUs (AMD EPYC).", "search for the step's paths with the learned potential PET-MAD and D3(BJ) (147 atoms): 4,652 s on 16 vCPUs (Intel Xeon).", "r²SCAN+rVV10 relaxation, with the learned potential PET-MAD choosing the steps, 12 runs (136 to 147 atoms): 41 to 186 s each on 16 vCPUs (AMD EPYC, Intel Xeon).", "r²SCAN+rVV10 single point, with a search for lower electronic states, 15 runs (136 to 147 atoms): 69 to 166 s each on 16 vCPUs (AMD EPYC, Intel Xeon).", "r²SCAN+rVV10 relaxation of a molecule in the DFT code, with the learned potential PET-MAD choosing the steps, 3 runs (11 atoms): 23 to 40 s each on 8 vCPUs (AMD EPYC).", "r²SCAN+rVV10 single point of a molecule in the DFT code, with a search for lower electronic states, 5 runs (11 atoms): 29 to 47 s each on 8 vCPUs (AMD EPYC).", "r²SCAN+rVV10 search for saddles and their ends in the DFT code, with the learned potential PET-MAD choosing the steps (147 atoms): 1,551 s on 16 vCPUs (AMD EPYC).", "rev-vdW-DF2 single point of a molecule in the DFT code, with a search for lower electronic states, 4 runs (11 atoms): 20 to 28 s each on 8 vCPUs (AMD EPYC).", "RPBE single point of a molecule in the DFT code, with a search for lower electronic states, 4 runs (11 atoms): 12 to 15 s each on 8 vCPUs (AMD EPYC).", "HSE06-D3(BJ) single point of a molecule in the DFT code, with a search for lower electronic states, 4 runs (11 atoms): 26 to 35 s each on 8 vCPUs (AMD EPYC).", "ωB97M-V single point of a molecule in the DFT code, with a search for lower electronic states, 2 runs (11 atoms): 77 to 90 s each on 8 vCPUs (AMD EPYC).", "rev-vdW-DF2 single point, with a search for lower electronic states, 4 runs (136 to 147 atoms): 44 to 89 s each on 16 vCPUs (AMD EPYC).", "RPBE single point, with a search for lower electronic states, 4 runs (136 to 147 atoms): 32 to 133 s each on 16 vCPUs (AMD EPYC, Intel Xeon).", "HSE06-D3(BJ) single point, with a search for lower electronic states, 2 runs (136 atoms): 14 to 18 s each on one H200.", "ωB97M-V single point, with a search for lower electronic states, 3 runs (136 to 147 atoms): 35 to 51 s each on one H100.", "rev-vdW-DF2 single points on 4 structures in the DFT code, with a search for lower electronic states (147 atoms): 277 s on 16 vCPUs (AMD EPYC).", "RPBE single points on 4 structures in the DFT code, with a search for lower electronic states (147 atoms): 258 s on 16 vCPUs (AMD EPYC).", "HSE06-D3(BJ) single points on 4 structures in the DFT code, with a search for lower electronic states (147 atoms): 78 s on one H200.", "ωB97M-V single points on 4 structures in the DFT code, with a search for lower electronic states (147 atoms): 158 s on one H100.", "r²SCAN+rVV10 force constants by finite differences in the DFT code, 5 runs (136 to 147 atoms): 624 to 1,893 s each on 16 vCPUs (AMD EPYC).", "r²SCAN+rVV10 force constants by finite differences in the DFT code, 2 runs (11 atoms): 236 to 246 s each on 8 vCPUs (AMD EPYC).", "search for bound states with the learned potential PET-MAD and D3(BJ) (147 atoms): 469 s on 16 vCPUs (AMD EPYC).", "HSE06-D3(BJ) single point, with a search for lower electronic states, 2 runs (136 to 147 atoms): 16 to 25 s each on one H100.", "ωB97M-V single point, with a search for lower electronic states (136 atoms): 46 s on one H200.", "search for low forms with the learned potential PET-MAD and D3(BJ) (136 atoms): 863 s on 16 vCPUs (Intel Xeon).", "r²SCAN+rVV10 relaxation of a molecule in the DFT code, with the learned potential OrbMol-v2 choosing the steps, 2 runs (11 atoms): 19 to 21 s each on 16 vCPUs (AMD EPYC).", "a run of the DFT code that needed more memory, 2 runs (11 atoms): 24 to 42 s each on 8 vCPUs (AMD EPYC).", "ωB97M-V single point of a molecule in the DFT code, with a search for lower electronic states (11 atoms): 19 s on one H100.", "ωB97M-V single point of a molecule in the DFT code, with a search for lower electronic states (11 atoms): 17 s on one H200."]}